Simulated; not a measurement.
{"material": "amorphous As₁₉Se₈₁", "nominal_atomic_percent": {"As": 19.0, "Se": 81.0}, "how_its_cells_were_made": "A learned potential (a NEP) cooled 6 melts of about 100 atoms (starting temperature 1200 K) at 0.7 K/ps, under 0.3 GPa, and another, PET-MAD, annealed them. VASP, in r²SCAN+rVV10 without spin, then relaxed each glass's atoms and volume at 0 K. The melts were cooled under a load, which was chosen to bring six trial glasses near their measured densities. So fast a quench leaves more disorder than a real glass has, and the composition may really crystallise or unmix.", "cell": "Number 2 of 6. One cell's values scatter about the glass's.", "atoms_in_the_cell": {"As": 18, "Se": 79}, "structure": {"method": "A learned potential's quench, last relaxed in r²SCAN+rVV10 by our DFT code.", "cubic_cell_side_angstrom": 14.268, "positions_angstrom": {"As": [[4.62, 7.74, 10.12], [1.2, 0.69, 13.6], [8.07, 2.55, 13.57], [1.99, 6.62, 8.53], [3.3, 0.9, 5.17], [11.01, 1.35, 6.87], [7.91, 0.9, 5.1], [2.4, 12.51, 1.33], [11.97, 6.25, 5.98], [2.59, 2.83, 10.93], [9.88, 10.24, 2.17], [12.82, 9.42, 11.3], [1.11, 6.38, 0.86], [5.21, 5.87, 2.71], [10.25, 4.55, 8.68], [10.55, 5.08, 1.79], [11.36, 12.44, 4.17], [13.82, 0.25, 8.52]], "Se": [[13.32, 12.23, 9.08], [2.93, 8.65, 5.12], [5.13, 2.89, 1.15], [0.36, 4.93, 13.32], [2.03, 13.09, 5.07], [6.23, 13.43, 4.9], [6.5, 6.29, 10.68], [1.79, 4.26, 7.92], [3.78, 10.95, 12.6], [8.21, 7.53, 3.48], [6.54, 11.3, 1.77], [6.21, 7.04, 4.56], [0.83, 13.21, 3.06], [11.61, 0.91, 9.22], [10.57, 2.29, 3.75], [1.9, 0.51, 11.26], [8.94, 0.77, 2.91], [9.33, 11.16, 4.32], [6.13, 11.2, 12.31], [2.33, 3.48, 2.99], [12.98, 4.68, 4.45], [3.25, 0.38, 0.57], [5.83, 13.39, 2.59], [10.03, 7.13, 10.76], [9.37, 5.49, 3.88], [6.69, 4.76, 7.38], [3.56, 8.96, 1.31], [8.72, 3.57, 7.04], [12.34, 1.76, 12.14], [14.0, 8.34, 0.4], [9.77, 6.87, 8.43], [13.81, 7.8, 6.28], [1.81, 9.77, 9.64], [13.07, 0.31, 6.18], [11.93, 0.8, 14.21], [6.41, 3.79, 2.89], [4.36, 10.6, 5.4], [12.66, 1.28, 3.23], [11.18, 12.28, 12.4], [12.33, 7.06, 11.2], [2.74, 6.35, 10.79], [6.41, 9.91, 6.2], [13.08, 9.18, 4.5], [6.0, 3.75, 13.4], [4.23, 7.17, 7.79], [0.56, 9.08, 12.59], [6.11, 10.45, 8.53], [5.4, 0.28, 11.82], [3.14, 5.51, 3.97], [5.95, 4.29, 9.56], [6.78, 8.15, 0.2], [12.75, 5.91, 2.47], [3.27, 0.67, 7.59], [6.11, 13.88, 9.62], [2.33, 3.59, 13.28], [9.71, 11.46, 9.09], [12.01, 11.35, 2.06], [8.17, 6.37, 13.95], [7.13, 9.1, 12.26], [11.19, 10.01, 12.99], [10.3, 7.06, 0.48], [9.4, 13.84, 6.47], [8.59, 11.77, 0.74], [11.1, 3.77, 12.2], [7.29, 0.29, 13.2], [3.29, 6.97, 14.26], [0.63, 12.6, 13.98], [12.79, 11.23, 5.7], [8.95, 3.22, 11.42], [9.28, 12.66, 11.07], [0.61, 3.67, 9.85], [13.23, 2.31, 1.24], [12.42, 4.53, 7.62], [1.43, 2.39, 4.84], [1.95, 9.15, 3.02], [8.17, 9.68, 9.27], [5.52, 1.31, 8.13], [2.9, 11.69, 10.6], [0.82, 11.08, 7.98]]}}, "density": {"method": "The volume that VASP's r²SCAN+rVV10 gave after the learned potential's quench.", "known_error": "It was about 4% under the measured density in 32 chalcogenide glasses and films.", "g_per_cm3": 4.34}, "thermal_conductivity": {"method": "Calculated by the harmonic theory of Allen and Feldman, in r²SCAN+rVV10 without spin, by our plane-wave PAW DFT code. That relaxed the cell's atoms again at its volume, to 0.003 eV/Å, and found its force constants by perturbation theory, at 300 eV and Γ. They were interpolated to 4×4×4 wavevectors, with the long-ranged forces of the Born charges. A mode's diffusivity sums its couplings to the others by the heat flux, and we gave that sum's delta function a Gaussian's standard deviation of 0.35 meV, which is four spacings of the lower half of the modes. The modes have Bose–Einstein statistics, and the structure is frozen at every temperature. Anharmonicity, the long free paths of sound waves, any electrons' heat and a film's interfaces are left out.", "known_error": "It usually reads low, and it failed its check on changes. For about 35 chalcogenide glasses and films at room temperature, it gave a median of about 0.75 of the measured value, and 0.6 to 1.15 for eight in ten. Most bulk selenides read about 0.7, as did Ge₂Sb₂Te₅, the best-measured film, while one laboratory's films and two Te-rich glasses mostly read high. It followed the changes among bulk Ge–Ga–Se glasses, but among like tellurides it did worse than assuming none. Other temperatures are unchecked, and many such glasses soften or crystallise below 600 K.", "at_300_k_w_per_m_k": 0.145, "along_x_y_and_z_at_300_k_w_per_m_k": [0.14, 0.137, 0.157], "by_temperature_w_per_m_k": {"100 K": 0.133, "150 K": 0.139, "200 K": 0.142, "250 K": 0.144, "300 K": 0.145, "400 K": 0.145, "500 K": 0.146, "600 K": 0.146}}, "dielectric_response": {"method": "Perturbation theory in r²SCAN+rVV10 by our DFT code, on one shifted k-point, with the ions' part from the harmonic modes at Γ. One soft mode can dominate that part in a cell.", "known_error": "These weren't checked against measurements, and defect levels in a quenched cell's gap can inflate them. In 99 chalcogenide cells the electronic constant was a median 6% above that of a method in VASP, and the static one 9%.", "electronic_dielectric_constant": 7.85, "static_dielectric_constant": 9.59, "mean_born_charges_e": {"As": 1.71, "Se": -0.39}}, "run_times": ["r²SCAN+rVV10 relaxation, perturbation theory with a field and Allen–Feldman sums in our DFT code (97 atoms): 1,006 s on 16 vCPUs (AMD EPYC)."]}